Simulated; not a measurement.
{"formula": "Sr2PdCuP2", "space_group": "P-6m2", "property": "electric field gradients and quadrupole couplings", "method": {"name": "r²SCAN", "program": "dft", "known_error": "In our tests on 74 crystals, 83 quadrupole couplings of various elements lay typically 10% from the measured ones, and within 25% four times in five, though small ones can be far off."}, "notes": ["The gradients are for atoms at rest. Vzz is the tensor's principal value of largest size. A coupling is the size of eQVzz/h, for the isotope's tabulated quadrupole moment Q (Stone, IAEA, INDC(NDS)-0833, 2021). A site's number counts its element's sites in the structure's order."], "caution": "Some of these results are doubtful; see the notes after them.", "structure": {"cell": {"a": 4.118, "c": 8.746}, "sites": [["Sr", "2g", 0, 0, 0.2503], ["Pd", "1c", "1/3", "2/3", 0], ["Cu", "1f", "2/3", "1/3", 0.5], ["P", "1d", "1/3", "2/3", 0.5], ["P", "1e", "2/3", "1/3", 0]], "relaxed_in": "r²SCAN", "starting_structure": "a calculated one from the Open Quantum Materials Database"}, "values": {"sites": {"Sr": {"Vzz_1e21_V_per_m2": -3.0, "asymmetry": 0.0, "isotope": "87Sr", "quadrupole_coupling_size_MHz": 22.1, "highest_NQR_line_MHz": 3.69}, "Pd": {"Vzz_1e21_V_per_m2": null}, "Cu": {"Vzz_1e21_V_per_m2": 9.99, "asymmetry": 0.0, "Vzz_axis": "along c", "isotope": "63Cu", "quadrupole_coupling_size_MHz": 53.1, "highest_NQR_line_MHz": 26.6}, "P1": {"Vzz_1e21_V_per_m2": -2.76, "asymmetry": 0.0}, "P2": {"Vzz_1e21_V_per_m2": -4.17, "asymmetry": 0.0}}}, "ground_state": {"method": "r²SCAN", "program": "dft", "energy_above_hull_meV_per_atom": 0, "magnetic_order": "none"}, "notes_on_the_results": {"notes": ["In 10²¹ V/m², Vzz comes out as +9.54 (asymmetry 0.00) at Pd. That isn't given as a value, since it's what is left of large parts that cancel, on which our codes have disagreed.", "By Löwdin's projections, Cu's d orbitals hold 9.73 electrons, and dxy + dx²−y² − (dxz + dyz)/2 − dz² is −0.05, with z along the axis of Vzz. These counts move charge from anions to cations, so they compare only between sites with like neighbours, and to about 0.03 electron. A positive imbalance makes Vzz more positive, but uneven p orbitals, which aren't counted, often outweigh it.", "At Sr, P1 and P2, a coarser mesh of k-points may change the gradient by up to a quarter, or by 0.04 × 10²¹ V/m² where it is small."]}, "run_times": {"this_property": ["r²SCAN single point with electric field gradients (6 atoms, 4,000 k-points): 18 s on 16 vCPUs (AMD EPYC).", "r²SCAN single point with electric field gradients (6 atoms, 2,048 k-points): 29 s on 4 vCPUs (AMD EPYC).", "r²SCAN single point (6 atoms, 864 k-points): 21 s on 4 vCPUs (AMD EPYC).", "Together these used 8.1 vCPU-minutes."]}}